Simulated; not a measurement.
{"formula": "ZrNi2B2", "space_group": "I4/mmm", "property": "orbital make-up of the electronic states", "method": {"name": "r²SCAN, with Löwdin's projections of the states", "program": "our DFT code", "known_error": "In our tests on 61 crystals, our DFT code and VASP agreed within 0.05 eV on a centre and 1 point on a share nine times in ten, but another choice of orbitals often changes a share by 10 to 60% of itself, and typically moves a centre by 0.1 eV, or by 0.3 for an early metal's d and 0.7 for a metal's p."}, "notes": ["Our DFT code projects the states on free atoms' orbitals, made orthogonal by Löwdin's method, and our own script averages over energy, so counts and shares are approximate.", "A shell's centre is the mean energy of the middle 80% of its filled states, over all its element's atoms, and its marks are the means around their 10% and 90% points. Its count includes its share of the bonds, so a formally empty shell has one too.", "Energies are from the Fermi level, and states are counted down to −12 eV, or −17 for Zr 4d and B 2p. A shell may have gaps between its marks, so its centre is a mean and needn't be a level. Weight in a distant band can pull a mark far out, and the centre too.", "Densities of states are of both spins, and are converged to about 5%, except beside narrow peaks and in dips. Those at the Fermi level are averaged over about 0.1 eV, so beside a steep edge they take in its tail.", "The rest of the states lies in shells that aren't named, such as most elements' outer s, or in no orbital, as between the atoms. Most metals' empty p shells aren't projected on, so their neighbours' counts and shares take in part of that weight."], "structure": {"cell": {"a": 3.433, "c": 8.732}, "sites": [["Zr", "2a", 0, 0, 0], ["Ni", "4d", 0, 0.5, 0.25], ["B", "4e", 0, 0, 0.3976]], "relaxed_in": "r²SCAN", "starting_structure": "a calculated one from the Alexandria database"}, "values": {"filled_shells": {"Zr 4d": {"electrons_per_atom": 3.0, "centre_eV": -3.24, "lower_mark_eV": -8.0, "upper_mark_eV": -0.5}, "Ni 3d": {"electrons_per_atom": 8.7, "centre_eV": -2.7, "lower_mark_eV": -4.6, "upper_mark_eV": -1.1}, "B 2p": {"electrons_per_atom": 2.7, "centre_eV": -3.93, "lower_mark_eV": -7.2, "upper_mark_eV": -1.0}}, "states_at_the_fermi_level_per_eV_per_atom": 0.55, "mean_states_per_eV_per_atom_in_ranges_from_the_fermi_level": {"−1.5 to 0 eV": 0.6, "−0.3 to 0 eV": 0.53, "0 to 0.3 eV": 0.55, "0 to 1.5 eV": 0.41}, "shares_at_the_fermi_level_percent": {"Ni 3d": 53, "Zr 4d": 22, "B 2p": 20, "the rest": 5}, "states_at_the_fermi_level_per_eV_per_atom_of_its_element": {"Zr 4d": 0.6, "Ni 3d": 0.72, "B 2p": 0.28}}, "ground_state": {"method": "r²SCAN", "program": "our DFT code", "energy_above_hull_meV_per_atom": 29, "magnetic_order": "none"}, "notes_on_the_results": {"notes": ["Within 1.5 eV of the Fermi level the density of states, per eV and atom and averaged over about 0.1 eV, is highest (1.11) at the lower end of that range. Within 1.5 eV of the Fermi level it is lowest (0.23) at the upper end of that range."]}, "run_times": {"this_property": ["Our DFT code, r²SCAN single point with density of states (5 atoms, 11×11×11 k-mesh, 21×21×21 k-mesh for the density of states): 26 s on 4 vCPUs (AMD EPYC)."]}}